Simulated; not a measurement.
{"formula": "Sr2Zn2Ga", "space_group": "C2/m", "property": "plasma frequency and Fermi velocity", "method": {"name": "r²SCAN", "program": "The DFT code and BoltzTraP2 26.3.1", "known_error": "In our tests on 28 metals, its plasma frequencies missed the measured ones by 13% in the median and were mostly too high, most of all in the magnets Fe and FeSn, at 1.7 and 2.6 times the measured."}, "notes": ["BoltzTraP2 interpolated the bands from 14046 irreducible k-points. The sums over the Fermi surface are at 300 K, without spin–orbit coupling. The plasma frequency is Drude's, unscreened. All electrons are taken to have one mean free path λ, which isn't calculated. Correlations that make electrons heavier are left out.", "These are the figures of the magnetic order that is given, and can change much with that order."], "caution": "The crystal's structure or ground state is in some doubt; see the notes after the results.", "values": {"plasma_frequency_eV": 3.1, "rms_fermi_velocity_1e5_m_per_s": 4.15, "resistivity_times_mean_free_path_1e-16_ohm_m2": 22.8, "lowest_plasma_frequency_eV": 2.06, "highest_plasma_frequency_eV": 3.83, "resistivity_times_mean_free_path_along_best_axis_1e-16_ohm_m2": 15.2, "resistivity_times_mean_free_path_along_worst_axis_1e-16_ohm_m2": 47.2, "spin_polarisation_of_current_percent": 7}, "structure": {"cell": {"a": 11.241, "b": 4.643, "c": 11.576, "beta": 118.5}, "sites": [["Sr", "4i", 0.0281, 0, 0.3456], ["Sr", "4i", 0.206, 0, 0.1147], ["Zn", "4i", 0.3551, 0, 0.4376], ["Zn", "4i", 0.4919, 0, 0.8854], ["Ga", "4i", 0.2693, 0, 0.6568]], "relaxed_in": "r²SCAN", "starting_structure": "a calculated one from the Alexandria database"}, "ground_state": {"method": "r²SCAN", "program": "dft", "energy_above_hull_meV_per_atom": 21, "magnetic_order": "ferromagnetic", "kind_of_order_is_decided_in_this_method": false}, "notes_on_the_results": {"notes": ["The plasma frequency is 3.83 eV along b, 3.16 at 17° from the normal to the ab plane and 2.06 at 17° from a, with a root mean square of 3.10.", "The resistivity times λ is 15.2 × 10⁻¹⁶ Ω m² along b, 22.5 at 17° from the normal to the ab plane and 47.2 at 17° from a, with a harmonic mean of 22.8.", "The mean plasma frequency is 2.27 eV for the majority spin and 2.12 eV for the minority spin, which add in squares. In these sums the two spins have 0.30 and 0.27 states per eV and atom, with root-mean-square velocities of 4.19 and 4.10 × 10⁵ m/s. With one relaxation time, the current's spin polarisation is 7%, in favour of the majority spin.", "The remaining notes are on the crystal's structure and ground state.", "The magnetic order is undecided, since no order with opposed spins was tried. DFT often gives a metal weak moments that the real one lacks, so this one's may not be real."]}, "run_times": {"this_property": ["r²SCAN single point with band energies, 24 runs (10 atoms, 450 k-points, spin-polarised): from 39 s (bands at 86 k-points) to 1.7 min (bands at 1,404 k-points) on 16 vCPUs (AMD EPYC), summing to 30 min.", "BoltzTraP2, band interpolation and Boltzmann transport, 4 runs (10 atoms, 12 bands): from 5 s (86 irreducible k-points) to 19 s (1,639 irreducible k-points) on 4 vCPUs (AMD EPYC), summing to 37 s.", "BoltzTraP2, band interpolation and Boltzmann transport, 2 runs (10 atoms, 12 bands): 55 s (4,838 irreducible k-points) and 9.1 min (14,046 irreducible k-points) on 32 vCPUs (AMD EPYC).", "Together these used 13 vCPU-hours."]}}